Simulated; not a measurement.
{"title": "AsH₂* + H* → AsH* + H₂(g), at two bonded surface atoms (Ga–AsH₂ and Sb–H) on GaSb(110)", "sort": "elimination from an adsorbed fragment", "process": "epitaxy on GaSb from the vapour, or its doping, pretreatment or contamination", "equation": "AsH₂* + H* → AsH* + H₂(g)", "surface": "GaSb(110): unreconstructed, and the face of cleavage rather than the usual one of growth. It is clean but for the reacting site. The site is two bonded surface atoms (Ga and Sb), of which the first bears AsH₂ and the second H. In the equation, * marks a group on the surface.", "series": [{"series": "elimination from an adsorbed fragment, as the crystal changes (reaction: AsH₂* + H* → AsH* + H₂(g); face: (110); cover of the other sites: none; site: two bonded surface atoms)", "what_changes": "the crystal", "here": "GaSb, at two bonded surface atoms (Ga–AsH₂ and Sb–H)"}, {"series": "elimination from an adsorbed fragment, as the reaction changes (crystal: GaSb; face: (110); cover of the other sites: none; site: two bonded surface atoms)", "what_changes": "the reaction", "here": "AsH₂* + H* → AsH* + H₂(g), at two bonded surface atoms (Ga–AsH₂ and Sb–H)"}], "method": {"slab": "The slab has 5 atomic layers, and was built at the bulk's r²SCAN+rVV10 lattice constants. Its lowest layer is held, as is the underside's ending of H. The top's reconstruction and cover were chosen, and weren't tested against others. For this record DFT relaxed all but the 24 held atoms of the slab's 76 (Ga₃₀Sb₃₀AsH₁₅), in a periodic cell of 12.95 by 12.21 Å at 90° (1.58 nm²) that is 27.5 Å high.", "dft": "Plane-wave PAW DFT in our DFT code, with a cutoff of 510 eV (around which the plane waves fade out), a 2×2 mesh of k-points shifted from Γ by 0.5 and 0.5 of a step, Gaussian smearing of 0.02 eV and a dipole correction. Each gas is one molecule in a box, at the same cutoff. Structures were converged on r²SCAN+rVV10's own forces, to 0.03 eV/Å unless a doubt says otherwise, by our optimiser, in which a learned potential only chooses the next point. Each energy is then a single point with a search for lower electronic states, magnetic ones included. The values in HSE06-D3(BJ), rev-vdW-DF2 and RPBE are such single points on r²SCAN+rVV10's structures, and not those methods' own minima or saddles. RPBE has no dispersion term, so can put a state that dispersion binds, as it does a large adsorbed molecule, far too high.", "search": "Paths were searched with the potential PET-MAD (PET-MAD-S 1.6, learned from r²SCAN without spin), with D3(BJ) added. From 4 choices of reacting atoms it relaxed 96 poses with the bonds half made, tried to climb from 6 of them to saddles, and drove the bonds from 10 other starts, and found 7 paths, repeats included. The choices were of these sorts: the group's H leaves with the other site's H; the group's H leaves with the other site's H, and its As atom bonds to that site. One of the lowest paths was then tried in DFT. Each saddle has a negative curvature in DFT, and was followed down on both sides. A lower path, or another reaction altogether, may exist.", "zero_point_terms": "They are harmonic, from the vibrations of 8 atoms at and around the reacting bonds, with all the others held. Each is for r²SCAN+rVV10's own states, and needn't suit a method whose value is between others. "}, "known_errors": ["This sort of step hasn't been checked against measurements. Where 17 of our saddles' energies from the gas were set against experiments, mostly for small molecules on silicon and metals, r²SCAN+rVV10 was off by 0.38 eV on average (70% of their mean size), and too low in 16. On the same structures the error was 0.30 eV (55%) in rev-vdW-DF2, 0.28 eV (51%) in RPBE.", "In 94 random steps of this kind, a second search with two to four times the tries found a path more than 0.1 eV lower, or one with no barrier, in 6, where barriers averaged 1.0 eV. Six slower ones hadn't ended, and neither search can find a mechanism that wasn't among its routes.", "On our structures, mostly of non-metals, VASP's single points repeated 133 of r²SCAN+rVV10's barriers to 0.008 eV on average (1% of their mean size), and 159 reaction energies to 0.012 eV (1%). A finer k-mesh moved such values by under 0.01 eV on average (under 1%), and by 0.17 eV at most.", "Energies are electronic ones, extrapolated to no smearing, with no zero-point, thermal or entropy terms and no spin–orbit coupling. They hold for this slab and coverage, and the slab's size wasn't varied for this case."], "doubts": ["Some of these results are doubtful; see the notes after them."], "reacting_bonds": {"site_and_mechanism": "the group's H leaves with the other site's H", "bonds_to_form": ["H75–H73"], "bonds_to_break": ["As74–H75", "Sb4–H73"]}, "outcome": "One saddle was found on the path.", "values": [{"quantity": "barrier", "definition": "The energy of the saddle less that of the surface before the step.", "eV": {"r²SCAN+rVV10": 1.35, "HSE06-D3(BJ)": 1.52, "rev-vdW-DF2": 1.15, "RPBE": 1.24}, "agreement": "The slab's 3 methods with dispersion span 0.37 eV, or 27% of r²SCAN+rVV10's value.", "zero_point_term_to_add_eV": {"r²SCAN+rVV10": -0.05}}, {"quantity": "reverse barrier", "definition": "The energy of the saddle less that of the path's end.", "eV": {"r²SCAN+rVV10": 0.93, "HSE06-D3(BJ)": 1.03, "rev-vdW-DF2": 0.97, "RPBE": 1.07}, "agreement": "The slab's 3 methods with dispersion span 0.10 eV, or 11% of r²SCAN+rVV10's value.", "zero_point_term_to_add_eV": {"r²SCAN+rVV10": 0.01}}, {"quantity": "reaction energy", "definition": "The energy of the products apart less that of the surface before the step. It's negative where the step releases energy. The surface after was relaxed from this path's end, and may not be in its lowest form.", "eV": {"r²SCAN+rVV10": 0.47, "HSE06-D3(BJ)": 0.56, "rev-vdW-DF2": 0.22, "RPBE": 0.15}, "agreement": "The slab's 3 methods with dispersion agree on the sign, and span 0.34 eV, or 72% of r²SCAN+rVV10's value. RPBE, without dispersion, has the same sign as r²SCAN+rVV10.", "zero_point_term_to_add_eV": {"r²SCAN+rVV10": -0.1}}, {"quantity": "reaction energy to the lowest product found", "definition": "The same equation's energy, to the lowest product of a separate search over sites and conformers, which a learned potential proposed and DFT relaxed. No path to that product was calculated. This case's series take this value. Its route or site, before it relaxed: the group's H leaves with the other site's H, and its As atom bonds to that site. In it Sb4 is bonded to Ga7, As74 and Ga16; As74 is bonded to H75, Ga8 and Sb4.", "eV": {"r²SCAN+rVV10": 0.25, "HSE06-D3(BJ)": 0.35, "rev-vdW-DF2": 0.1, "RPBE": 0.03}, "agreement": "The slab's 3 methods with dispersion agree on the sign, and span 0.25 eV, or 100% of r²SCAN+rVV10's value."}, {"quantity": "reaction energy before anything leaves", "definition": "The energy of the path's end less that of the surface before the step.", "eV": {"r²SCAN+rVV10": 0.43, "HSE06-D3(BJ)": 0.49, "rev-vdW-DF2": 0.18, "RPBE": 0.17}, "agreement": "The slab's 3 methods with dispersion agree on the sign, and span 0.31 eV, or 72% of r²SCAN+rVV10's value. RPBE, without dispersion, has the same sign as r²SCAN+rVV10.", "zero_point_term_to_add_eV": {"r²SCAN+rVV10": -0.06}}, {"quantity": "desorption energy of what leaves", "definition": "The energy of the products apart less that of the path's end. It includes the surface's relaxation afterwards, and no barrier to it was searched for.", "eV": {"r²SCAN+rVV10": 0.04, "HSE06-D3(BJ)": 0.07, "rev-vdW-DF2": 0.04, "RPBE": -0.02}, "agreement": "The slab's 3 methods with dispersion agree on the sign, and span 0.03 eV.", "zero_point_term_to_add_eV": {"r²SCAN+rVV10": -0.04}}], "rate_constants": {"about": "log₁₀ of rates in s⁻¹ over one saddle at one site, by harmonic transition-state theory. Each takes its method's energies, and r²SCAN+rVV10's quantum vibrations of the atoms that the zero-point terms cover, with those under 50 cm⁻¹ raised to that. The spread is that of the methods with dispersion. It isn't the whole error, since tunnelling, other paths, anharmonic motion and the other atoms' entropy are left out. None is given where a barrier is too low for the theory, or from a molecule that the method binds by under 3kT. They haven't been checked against measurements, and aren't rates of growth or etching.", "tables": [{"of": "From the surface before the step over the saddle.", "rates": [{"celsius": 400, "log10_per_second": {"r²SCAN+rVV10": 2.1, "HSE06-D3(BJ)": 0.9, "rev-vdW-DF2": 3.7, "RPBE": 3.0}, "spread_in_decades": 2.8}, {"celsius": 550, "log10_per_second": {"r²SCAN+rVV10": 3.9, "HSE06-D3(BJ)": 2.9, "rev-vdW-DF2": 5.2, "RPBE": 4.6}, "spread_in_decades": 2.3}, {"celsius": 700, "log10_per_second": {"r²SCAN+rVV10": 5.2, "HSE06-D3(BJ)": 4.3, "rev-vdW-DF2": 6.2, "RPBE": 5.8}, "spread_in_decades": 1.9}]}]}, "states": {"about": "All of these are r²SCAN+rVV10's, unless a key names another method. An atom's number is its place in the cell, and a bonded neighbour is any atom within about 1.3 times the sum of the covalent radii, which at a saddle can be a mere contact. Energies count from the surface before the step, with any arriving gas far away. An imaginary wavenumber is from DFT's curvature along a direction that the optimiser's model gave, so its size is a lower limit. Stiff vibrations are the harmonic ones above 1300 cm⁻¹, of the atoms around the reacting bonds alone. A slab's gap and edges are those of the whole thin slab at its k-points, surface states and underside included, so they aren't the material's own. Those points omit Γ, so they can overstate even the slab's gap, and serve only to compare states. Where a molecule has no bound empty level, its LUMO is a state of its box. The dipole is the whole cell's, and is positive where its positive end is on top.", "in_order": [{"state": "the surface before the step", "is": "a minimum", "energy_eV": 0.0, "lengths_Å": {"H75–H73": 3.7, "As74–H75": 1.52, "Sb4–H73": 1.71}, "stiff_vibrations_per_cm": [1927, 2143, 2164], "bonded_neighbours_Å": {"Sb4": "H73 1.71, Ga7 2.64, Ga16 2.66, Ga8 2.73", "H73": "Sb4 1.71", "As74": "H75 1.52, H76 1.52, Ga8 2.46", "H75": "As74 1.52"}, "bader_charges_e": {"Sb4": 0.03, "H73": -0.28, "As74": 0.28, "H75": -0.26}, "gap_eV": {"r²SCAN+rVV10": 1.35, "HSE06-D3(BJ)": 1.7}, "band_edges_from_the_vacuum_eV": {"r²SCAN+rVV10": {"highest_filled": -5.07, "lowest_empty": -3.72}, "HSE06-D3(BJ)": {"highest_filled": -5.22, "lowest_empty": -3.52}}, "dipole_e_Å": 0.0}, {"state": "the path's start", "is": "a minimum", "energy_eV": -0.01, "lengths_Å": {"H75–H73": 3.75, "As74–H75": 1.52, "Sb4–H73": 1.71}}, {"state": "the saddle", "is": "a saddle", "energy_eV": 1.35, "lengths_Å": {"H75–H73": 0.87, "As74–H75": 1.93, "Sb4–H73": 2.23}, "angles_deg": {"As74–H75–H73": 143, "Sb4–H73–H75": 130}, "imaginary_wavenumber_per_cm": 184, "stiff_vibrations_per_cm": [2134, 2343], "bonded_neighbours_Å": {"Sb4": "Ga7 2.62, Ga16 2.68, Ga8 2.70", "H73": "H75 0.87", "As74": "H76 1.53, H75 1.93, Ga8 2.43", "H75": "H73 0.87, As74 1.93"}, "bader_charges_e": {"Sb4": -0.24, "H73": -0.01, "As74": 0.12, "H75": -0.07}, "gap_eV": {"r²SCAN+rVV10": 0.79, "HSE06-D3(BJ)": 1.08}, "dipole_e_Å": 0.03}, {"state": "the path's end", "is": "a minimum", "energy_eV": 0.43, "lengths_Å": {"H75–H73": 0.74, "As74–H75": 3.18, "Sb4–H73": 3.72}, "stiff_vibrations_per_cm": [2125, 4392], "bonded_neighbours_Å": {"Sb4": "Ga7 2.61, Ga16 2.70, Ga8 2.79", "H73": "H75 0.74", "As74": "H76 1.53, Ga8 2.60, Sb11 2.72", "H75": "H73 0.74"}, "bader_charges_e": {"Sb4": -0.28, "H73": 0.0, "As74": 0.0, "H75": -0.01}, "gap_eV": {"r²SCAN+rVV10": 1.13, "HSE06-D3(BJ)": 1.46}, "dipole_e_Å": -0.01, "other_bonds_since_the_reactants": "Sb11–As74 formed"}, {"state": "the surface after the step", "is": "a minimum", "stiff_vibrations_per_cm": [2129], "bonded_neighbours_Å": {"Sb4": "Ga7 2.61, Ga16 2.70, Ga8 2.79", "As74": "H76 1.53, Ga8 2.60, Sb11 2.72"}, "bader_charges_e": {"Sb4": -0.29, "As74": -0.01}, "gap_eV": {"r²SCAN+rVV10": 1.12, "HSE06-D3(BJ)": 1.45}, "band_edges_from_the_vacuum_eV": {"r²SCAN+rVV10": {"highest_filled": -5.09, "lowest_empty": -3.97}, "HSE06-D3(BJ)": {"highest_filled": -5.21, "lowest_empty": -3.77}}, "dipole_e_Å": -0.03, "other_bonds_since_the_reactants": "Sb11–As74 formed"}, {"state": "the leaving gas", "is": "a molecule of H₂", "lengths_Å": {"H75–H73": 0.74}, "stiff_vibrations_per_cm": [4432], "bonded_neighbours_Å": {"H73": "H75 0.74", "H75": "H73 0.74"}, "bader_charges_e": {"H73": 0.0, "H75": 0.0}, "homo_lumo_gap_eV": {"r²SCAN+rVV10": 10.91, "HSE06-D3(BJ)": 11.48}}]}, "structures": {"about": "Positions in Å of the reacting groups and the atoms that hold them, with the vacuum along +z. The slab is periodic in its plane, so two bonded atoms may be printed a cell apart. The minima and saddles are r²SCAN+rVV10's.", "the path's start": "Sb4 2.22 4.63 15.88; Ga7 -0.18 5.65 15.53; Ga8 4.55 6.05 16.12; Sb11 6.48 10.38 16.27; Ga16 2.18 2.95 13.81; H73 2.02 3.54 17.17; As74 4.32 7.40 18.16; H75 4.06 6.14 18.97; H76 5.81 7.30 18.42", "the saddle": "Sb4 2.33 4.66 16.04; Ga7 -0.04 5.65 15.52; Ga8 4.61 6.10 15.90; Sb11 6.40 10.30 16.28; Ga16 2.16 2.97 13.97; H73 2.80 5.27 18.14; As74 4.28 7.48 17.88; H75 3.20 5.98 18.43; H76 5.49 6.87 18.58", "the path's end": "Sb4 2.44 4.63 16.39; Ga7 0.14 5.60 15.61; Ga8 4.65 6.28 15.99; Sb11 6.25 10.29 15.97; Ga16 2.22 3.19 14.11; H73 4.39 5.33 19.48; As74 5.37 8.24 17.53; H75 4.21 6.05 19.54; H76 6.78 7.68 17.65"}, "notes_on_the_results": {"doubts": ["On this path the group's As atom doesn't bond to the site that has lost its H. So the path's reaction energy, and any reverse barrier, are those of a form that lies well above the lowest product."]}, "run_times": ["relaxations with the learned potential PET-MAD and D3(BJ) (76 atoms): 19 s on 8 vCPUs (AMD EPYC).", "search for the step's paths with the learned potential PET-MAD and D3(BJ) (76 atoms): 1,115 s on 16 vCPUs (AMD EPYC).", "r²SCAN+rVV10 relaxation in our DFT code, with the learned potential PET-MAD choosing the steps, 5 runs (74 to 76 atoms): 63 to 328 s each on 16 vCPUs (AMD EPYC, Intel Xeon).", "r²SCAN+rVV10 single point in our DFT code, with a search for lower electronic states, 9 runs (74 to 76 atoms): 186 to 812 s each on 16 vCPUs (AMD EPYC, Intel Xeon, Intel Xeon 6975P-C).", "r²SCAN+rVV10 search for saddles and their ends in our DFT code, with the learned potential PET-MAD choosing the steps (76 atoms): 2,191 s on 16 vCPUs (Intel Xeon).", "r²SCAN+rVV10 relaxation of a molecule in our DFT code, with the learned potential PET-MAD choosing the steps (2 atoms): 21 s on 8 vCPUs (AMD EPYC).", "r²SCAN+rVV10 single point of a molecule in our DFT code, with a search for lower electronic states (2 atoms): 22 s on 8 vCPUs (AMD EPYC).", "rev-vdW-DF2 single point of a molecule in our DFT code, with a search for lower electronic states (2 atoms): 13 s on 8 vCPUs (AMD EPYC 9755).", "RPBE single point of a molecule in our DFT code, with a search for lower electronic states (2 atoms): 7 s on 8 vCPUs (AMD EPYC 9755).", "HSE06-D3(BJ) single point of a molecule in our DFT code, with a search for lower electronic states (2 atoms): 15 s on 8 vCPUs (AMD EPYC 9755).", "rev-vdW-DF2 single point in our DFT code, with a search for lower electronic states, 2 runs (74 to 76 atoms): 155 to 371 s each on 16 vCPUs (Intel Xeon).", "RPBE single point in our DFT code, with a search for lower electronic states, 2 runs (74 to 76 atoms): 109 to 121 s each on 16 vCPUs (Intel Xeon, Intel Xeon 6975P-C).", "HSE06-D3(BJ) single point in our DFT code, with a search for lower electronic states (76 atoms): 25 s on one H100.", "rev-vdW-DF2 single points on 3 structures in our DFT code, with a search for lower electronic states (76 atoms): 810 s on 16 vCPUs (AMD EPYC 9755).", "RPBE single points on 3 structures in our DFT code, with a search for lower electronic states (76 atoms): 614 s on 16 vCPUs (AMD EPYC 9755).", "HSE06-D3(BJ) single points on 3 structures in our DFT code, with a search for lower electronic states (76 atoms): 85 s on one H100.", "r²SCAN+rVV10 force constants by finite differences in our DFT code, 4 runs (74 to 76 atoms): 734 to 1,295 s each on 16 vCPUs (AMD EPYC, Intel Xeon, Intel Xeon 6975P-C).", "r²SCAN+rVV10 force constants by finite differences in our DFT code (2 atoms): 33 s on 8 vCPUs (AMD EPYC 9755).", "search for the lowest product with the learned potential PET-MAD and D3(BJ) (76 atoms): 160 s on 16 vCPUs (AMD EPYC).", "HSE06-D3(BJ) single point in our DFT code, with a search for lower electronic states (74 atoms): 1,364 s on 16 vCPUs (Intel Xeon).", "a run of our DFT code that needed more memory (74 atoms): 3,291 s on 16 vCPUs (Intel Xeon).", "ωB97M-V single point in our DFT code, with a search for lower electronic states (74 atoms): 81 s on one H100."]}